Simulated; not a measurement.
{"material": "amorphous SiO₂/largely crystalline HfO₂ with an oxide layer of 75% V and 25% W", "family": "dipole layers between amorphous silica and largely crystalline hafnia", "design": {"dopant": "W", "codopant": "V", "share": 75}, "added_cations_1e14_per_cm2": {"V": 5.44, "W": 1.81}, "method": "Learned potentials made this structure. NEP89 quenched the two films, and PET-MAD relaxed them, and then, with every mass set to 25 u, melted the middle of the stack at 5000 K, held it at 3200 K for 4.5 ps, cooled it to 1400 K in 9 ps and then to 100 K, and relaxed it. r²SCAN at 500 eV (PAW, Γ point, dipole correction) then relaxed it for up to 12 steps, towards 0.12 eV/Å. Atoms tagged 0 stayed where the potentials put them, and those tagged 2 moved as one body. The undoped stacks' and crystalline oxides' values were calculated beforehand in the DFT code, with the same PAW files. A threshold shift is the vacuum step of a blank, which is the same stack with a layer of HfO₂, less this stack's.", "check_against_measurements": "This method missed its check: for six elements, differences between mean shifts were 0.32 V off, where 0.25 was allowed and predicting no change gives 0.44. That supports a large change's direction, and not its size. The other quantities are unchecked. No measured shift was compared for V. No measured shift was compared for W.", "limits": "There is no silicon channel, gate metal or fixed charge, and the layer was put at the interface by hand. The potentials have no explicit long-range electrostatics. PET-MAD's energies favour large dipoles more than r²SCAN's do, so it probably exaggerates differences between layers. The slab's free faces can set its gap. The melt's height is fixed by an assumed volume for each oxide, which the added thickness mostly repeats.", "note": "This is one small glass. Its step scatters from glass to glass by 0.6 to 1.2 V, depending on the layer, so only the mean of many is a prediction. A state's shares are as the DFT code divides it among the atoms, and another division would give other shares.", "zero_of_the_shifts": "The blank only adds HfO₂ to HfO₂, which should shift nothing, yet its vacuum step lies 0.26 ± 0.05 V from that of the stack with no layer, for an unknown cause. So the zero of these shifts is unsure by about that much, and those from the blank were mostly more negative than the measured ones. This layer's mean shift is negative from the blank and positive from the stack with no layer, so the calculation doesn't show which way it moves a threshold.", "threshold_shift_of_all_cells_V": {"mean": -0.19, "standard_error": 0.072, "cells": 119, "mean_from_the_stack_with_no_layer": 0.081}, "r2SCAN": {"vacuum_step_hafnia_less_silica_eV": -0.6, "slab_gap_eV": 2.245, "highest_filled_state_shares": {"O": 0.95, "Si": 0.0, "Hf": 0.05, "V": 0.0, "W": 0.0}, "lowest_empty_state_shares": {"O": 0.24, "Si": 0.0, "Hf": 0.01, "V": 0.74, "W": 0.0}, "threshold_shift_V": -1.09, "largest_force_left_eV_per_angstrom": 0.66, "dopants": {"V": {"effective_coordination_number": 3.64, "oxygen_bond_angstrom": 1.699, "share_of_its_oxygens_on_Si": 0.2, "share_of_its_oxygens_on_Hf": 0.25}, "W": {"effective_coordination_number": 3.91, "oxygen_bond_angstrom": 1.79, "share_of_its_oxygens_on_Si": 0.0, "share_of_its_oxygens_on_Hf": 0.38}}, "Si_O_Si_bridges": 46, "oxygens_on_one_Si": 4, "O_O_bonds": 0}, "structure_from_the_learned_potentials": {"cell_angstrom": [10.5, 10.5, 30.0], "elements": "O O O O O O O O O Si O O Si Si O Si Si Si O O O O O O O Si O O O O O Si O O O O O O O O O O Si Si Si O Si O O O Si O O O Si Si O O Si Si Si O Si O Si Si O O Si O Si Si O Hf O O O O O O O Hf Hf O O O Hf Hf O Hf O O O Hf Hf O Hf O O O Hf O O O O O O Hf O O O O Hf O O Hf O Hf Hf O O O O Hf O Hf O O O O O Hf O Hf Hf O Hf Hf O Hf O Hf O O V O W V O O O W O O V O V O O O O O O V O V O O O O O O O", "tags": "10010001001010111010110111011000110111100011001000000010111011111011000022212112122111212112221111111212121121222111112212211211122222122122212211111111111111111111111111111", "positions_angstrom": [[3.292, 1.454, 10.466], [7.977, 2.748, 6.787], [0.426, 9.484, 7.37], [1.84, 9.979, 12.515], [2.584, 2.646, 5.66], [4.185, 0.449, 6.121], [9.515, 9.741, 5.183], [1.575, 5.881, 9.807], [2.039, 4.202, 7.686], [7.746, 1.691, 7.983], [9.945, 0.267, 12.043], [6.371, 1.012, 7.526], [2.487, 0.591, 9.347], [0.568, 9.525, 5.743], [4.727, 7.344, 12.643], [5.216, 4.79, 9.483], [1.062, 5.982, 11.363], [9.56, 9.828, 8.157], [5.5, 0.18, 10.027], [1.297, 8.131, 5.246], [8.346, 6.422, 9.916], [3.185, 9.61, 9.486], [8.597, 4.931, 5.546], [9.165, 8.28, 11.859], [7.485, 1.958, 9.586], [2.112, 3.365, 12.804], [0.085, 3.268, 6.158], [7.217, 6.784, 12.146], [5.394, 5.512, 10.905], [8.351, 9.051, 7.402], [9.152, 0.88, 7.987], [5.559, 10.349, 6.779], [3.664, 3.081, 12.455], [9.962, 5.822, 11.681], [2.138, 6.81, 7.421], [1.06, 0.535, 10.109], [9.472, 9.431, 9.698], [5.824, 1.973, 11.683], [1.766, 4.747, 12.08], [9.245, 4.48, 8.13], [2.243, 1.184, 7.812], [7.773, 6.522, 7.497], [8.691, 6.796, 11.444], [1.48, 8.548, 13.201], [9.147, 3.828, 6.621], [1.614, 5.299, 5.363], [4.362, 2.459, 11.142], [8.038, 7.598, 5.16], [1.598, 0.23, 5.41], [6.657, 4.666, 8.756], [1.607, 3.85, 6.168], [4.051, 5.562, 8.68], [10.165, 6.702, 6.526], [6.602, 9.758, 5.639], [6.673, 1.045, 10.669], [1.216, 6.734, 6.086], [1.228, 2.119, 12.282], [5.418, 8.081, 10.335], [4.795, 9.345, 9.534], [2.69, 1.112, 6.243], [5.748, 6.958, 11.462], [0.198, 8.744, 14.212], [9.029, 9.746, 11.217], [1.464, 7.417, 12.036], [0.976, 0.636, 11.739], [8.066, 5.465, 8.677], [4.641, 3.348, 9.824], [7.582, 10.419, 11.375], [8.619, 6.443, 6.124], [5.19, 9.317, 8.011], [2.451, 5.576, 8.434], [8.099, 9.102, 5.79], [5.56, 3.897, 23.023], [4.09, 7.397, 24.41], [2.795, 2.15, 24.785], [4.727, 7.475, 19.318], [5.237, 9.147, 24.836], [9.98, 3.854, 19.334], [5.946, 2.851, 14.848], [8.09, 3.898, 22.833], [0.434, 9.085, 17.063], [6.677, 5.647, 23.313], [1.426, 2.15, 23.31], [1.709, 2.216, 21.072], [5.168, 7.775, 15.341], [1.724, 4.998, 16.697], [1.427, 9.149, 23.308], [0.463, 5.653, 19.45], [10.488, 2.147, 24.837], [3.128, 0.422, 20.713], [9.74, 3.453, 15.412], [2.796, 9.152, 24.782], [2.794, 5.653, 24.784], [4.09, 0.397, 24.413], [8.406, 3.862, 20.717], [2.003, 4.133, 19.023], [3.144, 3.865, 20.735], [6.995, 2.163, 21.195], [6.983, 3.926, 19.314], [4.181, 5.699, 17.51], [5.682, 9.263, 19.595], [2.84, 7.399, 22.825], [8.585, 8.087, 16.19], [5.235, 5.646, 24.835], [1.773, 0.344, 19.238], [8.045, 5.65, 24.789], [9.488, 2.076, 20.95], [5.795, 2.103, 19.479], [0.31, 3.899, 23.023], [6.982, 9.061, 21.172], [0.311, 7.399, 23.022], [10.489, 9.149, 24.836], [9.341, 7.398, 24.415], [6.976, 5.834, 17.152], [9.556, 9.081, 20.93], [5.69, 5.608, 19.331], [1.73, 7.37, 19.249], [0.544, 9.166, 19.454], [4.089, 3.896, 24.413], [8.091, 0.398, 22.831], [1.708, 9.135, 21.158], [8.047, 2.15, 24.79], [8.092, 7.397, 22.831], [0.41, 2.003, 19.433], [1.685, 5.587, 21.15], [6.678, 2.149, 23.315], [4.211, 9.187, 21.037], [6.922, 5.754, 21.122], [0.604, 2.067, 17.327], [2.84, 0.399, 22.827], [5.562, 0.399, 23.023], [9.343, 0.397, 24.414], [0.312, 0.398, 23.019], [1.426, 5.65, 23.309], [3.158, 7.398, 20.694], [5.237, 2.148, 24.84], [6.678, 9.148, 23.313], [8.42, 0.355, 20.731], [5.564, 7.398, 23.022], [9.34, 3.898, 24.417], [8.046, 9.151, 24.788], [8.384, 7.394, 20.78], [2.838, 3.899, 22.829], [10.488, 5.649, 24.838], [3.194, 4.405, 17.546], [1.778, 3.508, 14.376], [8.385, 6.801, 17.501], [4.027, 7.044, 14.183], [3.735, 5.519, 14.436], [9.675, 7.441, 18.994], [0.285, 5.797, 14.525], [4.734, 9.281, 16.316], [6.044, 9.282, 17.477], [9.47, 0.313, 15.634], [9.672, 2.006, 16.441], [8.499, 2.207, 17.475], [9.98, 9.196, 15.757], [9.508, 5.702, 20.895], [7.029, 0.395, 19.342], [4.281, 2.174, 20.959], [3.269, 9.034, 17.14], [2.64, 8.113, 14.262], [4.462, 3.776, 19.011], [0.681, 4.501, 15.343], [7.249, 7.321, 19.058], [5.059, 2.139, 15.942], [5.898, 2.037, 17.368], [9.687, 5.629, 17.332], [3.648, 3.15, 16.451], [4.244, 5.58, 20.816], [4.534, 0.407, 19.213], [9.789, 0.309, 19.158], [4.659, 0.372, 15.425]]}, "structure_after_r2SCAN": {"cell_angstrom": [10.5, 10.5, 30.0], "elements": "O O O O O O O O O Si O O Si Si O Si Si Si O O O O O O O Si O O O O O Si O O O O O O O O O O Si Si Si O Si O O O Si O O O Si Si O O Si Si Si O Si O Si Si O O Si O Si Si O Hf O O O O O O O Hf Hf O O O Hf Hf O Hf O O O Hf Hf O Hf O O O Hf O O O O O O Hf O O O O Hf O O Hf O Hf Hf O O O O Hf O Hf O O O O O Hf O Hf Hf O Hf Hf O Hf O Hf O O V O W V O O O W O O V O V O O O O O O V O V O O O O O O O", "tags": "10010001001010111010110111011000110111100011001000000010111011111011000022212112122111212112221111111212121121222111112212211211122222122122212211111111111111111111111111111", "positions_angstrom": [[3.384, 1.461, 10.444], [7.977, 2.748, 6.787], [0.426, 9.484, 7.37], [2.004, 9.884, 12.505], [2.584, 2.646, 5.66], [4.185, 0.449, 6.121], [9.515, 9.741, 5.183], [1.628, 5.812, 9.855], [2.039, 4.202, 7.686], [7.746, 1.691, 7.983], [10.081, 0.192, 12.112], [6.371, 1.012, 7.526], [2.534, 0.604, 9.36], [0.568, 9.525, 5.743], [4.932, 7.5, 12.715], [5.22, 4.816, 9.497], [1.13, 5.909, 11.425], [9.56, 9.828, 8.157], [5.605, 0.115, 10.065], [1.297, 8.131, 5.246], [8.444, 6.41, 9.891], [3.23, 9.621, 9.508], [8.597, 4.931, 5.546], [9.2, 8.264, 11.84], [7.5, 1.972, 9.577], [2.247, 3.317, 12.918], [0.085, 3.268, 6.158], [7.281, 6.71, 12.095], [5.345, 5.534, 10.933], [8.351, 9.051, 7.402], [9.152, 0.88, 7.987], [5.559, 10.349, 6.779], [3.769, 3.122, 12.428], [10.021, 5.809, 11.717], [2.138, 6.81, 7.421], [1.143, 0.569, 10.18], [9.538, 9.456, 9.704], [5.885, 1.967, 11.676], [1.732, 4.647, 12.19], [9.245, 4.48, 8.13], [2.243, 1.184, 7.812], [7.773, 6.522, 7.497], [8.759, 6.774, 11.43], [1.659, 8.472, 13.246], [9.147, 3.828, 6.621], [1.614, 5.299, 5.363], [4.438, 2.47, 11.127], [8.038, 7.598, 5.16], [1.598, 0.23, 5.41], [6.657, 4.666, 8.756], [1.607, 3.85, 6.168], [4.051, 5.562, 8.68], [10.165, 6.702, 6.526], [6.602, 9.758, 5.639], [6.746, 1.036, 10.683], [1.216, 6.734, 6.086], [1.397, 2.01, 12.477], [5.459, 8.034, 10.296], [4.837, 9.33, 9.545], [2.69, 1.112, 6.243], [5.801, 6.964, 11.473], [0.38, 8.672, 14.24], [9.129, 9.749, 11.243], [1.59, 7.319, 12.103], [1.112, 0.575, 11.822], [8.066, 5.465, 8.677], [4.701, 3.352, 9.808], [7.713, 10.482, 11.405], [8.619, 6.443, 6.124], [5.19, 9.317, 8.011], [2.451, 5.576, 8.434], [8.099, 9.102, 5.79], [6.237, 3.594, 23.475], [4.768, 7.095, 24.862], [3.472, 1.848, 25.237], [5.508, 7.166, 19.878], [5.914, 8.844, 25.288], [10.806, 3.572, 19.887], [6.714, 2.576, 15.294], [8.767, 3.596, 23.285], [1.302, 8.909, 16.86], [7.354, 5.344, 23.766], [2.103, 1.848, 23.762], [2.354, 1.951, 21.423], [5.503, 7.72, 15.473], [2.657, 4.867, 16.855], [2.104, 8.846, 23.76], [1.148, 5.433, 19.903], [11.165, 1.844, 25.289], [3.766, 0.199, 21.151], [10.44, 3.283, 16.039], [3.473, 8.849, 25.235], [3.471, 5.351, 25.236], [4.767, 0.095, 24.865], [9.144, 3.546, 21.179], [2.783, 4.116, 19.332], [3.76, 3.592, 21.154], [7.667, 1.867, 21.642], [7.717, 3.651, 19.77], [5.127, 5.414, 17.956], [6.275, 9.054, 20.004], [3.517, 7.096, 23.278], [9.358, 7.905, 16.683], [5.912, 5.344, 25.288], [2.384, 0.01, 19.71], [8.722, 5.348, 25.242], [10.136, 1.717, 21.346], [6.467, 1.852, 19.952], [0.987, 3.597, 23.476], [7.631, 8.705, 21.517], [0.988, 7.097, 23.475], [11.166, 8.846, 25.288], [10.018, 7.096, 24.868], [8.153, 5.422, 16.862], [10.199, 8.753, 21.503], [6.336, 5.251, 19.906], [2.476, 7.123, 19.724], [1.187, 8.814, 20.057], [4.766, 3.594, 24.866], [8.768, 0.096, 23.283], [2.389, 8.826, 21.664], [8.724, 1.848, 25.243], [8.769, 7.095, 23.284], [0.987, 1.612, 19.78], [2.362, 5.293, 21.605], [7.355, 1.847, 23.768], [4.853, 8.965, 21.456], [7.588, 5.473, 21.61], [1.458, 1.705, 17.687], [3.517, 0.097, 23.279], [6.239, 0.097, 23.476], [10.02, 0.095, 24.866], [0.989, 0.096, 23.472], [2.103, 5.348, 23.762], [3.874, 7.119, 21.187], [5.914, 1.845, 25.292], [7.355, 8.846, 23.765], [9.054, 0.008, 21.178], [6.241, 7.095, 23.475], [10.017, 3.596, 24.869], [8.723, 8.849, 25.241], [9.02, 7.05, 21.185], [3.515, 3.597, 23.281], [11.165, 5.347, 25.29], [3.952, 4.258, 17.9], [2.153, 3.462, 14.524], [9.206, 6.409, 17.779], [4.306, 7.118, 14.276], [4.061, 5.574, 14.406], [10.401, 7.214, 19.5], [0.742, 5.696, 15.033], [5.355, 9.029, 16.75], [6.67, 8.798, 17.908], [10.027, 0.218, 16.076], [10.442, 1.777, 16.967], [9.513, 1.937, 18.266], [10.535, 9.066, 15.947], [10.172, 5.412, 21.366], [7.651, 0.111, 19.781], [4.938, 1.906, 21.43], [3.887, 8.817, 17.572], [2.851, 8.078, 14.29], [5.149, 3.495, 19.505], [1.3, 4.411, 15.762], [8.037, 6.537, 19.291], [5.852, 1.928, 16.449], [6.751, 1.85, 17.843], [10.7, 5.4, 17.822], [4.41, 2.902, 16.917], [4.905, 5.274, 21.361], [5.146, 0.195, 19.597], [10.409, -0.129, 19.605], [5.393, 0.179, 15.993]]}, "run_times": ["melt and quench of 2 cells with the learned potential PET-MAD, 64 runs (173 atoms): 3,516 to 6,441 s each on 4 vCPUs (AMD EPYC).", "r²SCAN relaxation, 128 runs (173 atoms): 107 to 1,546 s each on 16 vCPUs (AMD EPYC, Intel Xeon).", "HSE06 single point, 4 runs (173 atoms): 647 to 3,188 s each on 16 vCPUs (AMD EPYC, Intel Xeon)."]}